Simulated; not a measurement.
{"formula": "BiMnWO6", "space_group": "Cc", "property": "phonon spectrum", "method": {"name": "harmonic phonons by finite displacements in r²SCAN+U", "program": "The DFT code for the forces and phonopy 4.13 for the dynamical matrices, with our own scripts for the force constants, their interpolation and the sums", "known_error": "In our tests of r²SCAN on magnetic insulators, mostly with a U, the highest optical frequency at Γ, without any longitudinal shift, was typically 1% from the measured one and at worst 35% (17 crystals), and the entropy, which lacks the spins' part, up to 22% too low (4). Those tests had phonopy's usual interpolation, and not this one, which hasn't been tested against measurement. It's least sure for the softest sound waves, which it can make too stiff or too soft, and so for the displacements, above all in layers, chains or molecules."}, "notes": ["The force constants are from frozen waves at 6 distinct wavevectors, on a superlattice that is at least 10 Å across.", "The LO–TO splitting is from Born charges and ε∞ found by perturbation theory with PBEsol+U, on the crystal as relaxed in PBEsol+U, with a U of 3.9 eV on Mn and 6.2 eV on W, so the longitudinal modes and the highest frequency are less sure than the rest.", "The optical frequencies at Γ are without the shift of the longitudinal modes.", "The sums over the modes are given whether or not the crystal survives to each temperature, and leave out anharmonicity, thermal expansion and the spins' part.", "An instability between the calculated wavevectors could be missed, as could a weak one to a uniform strain.", "The Debye temperature is that of a Debye spectrum with the same mean frequency, and can lie far from the usual one, which rests on the sound waves.", "Wavevectors q are in the reciprocal axes of the conventional cell. After ≡ comes the shortest equivalent one.", "The vibrations are calculated without spin–orbit coupling, which can shift them with such heavy atoms.", "The remaining notes are on the crystal's structure and ground state.", "In our tests on oxides, the gap in r²SCAN with a U missed measured ones by 0.5 eV on average, and was about as often too wide as too narrow.", "r²SCAN+U can choose the wrong magnetic order, or give one to a crystal that really has none.", "With a U, an order of the d orbitals can distort a crystal far more than it really does."], "caution": "Some of these results are doubtful; see the notes after them.", "values": {"has_imaginary_modes": false, "highest_frequency_cm-1": 831, "optical_frequencies_at_gamma_cm-1": [52, 56, 88, 93, 99, 101, 107, 113, 126, 130, 153, 176, 181, 194, 204, 215, 227, 229, 254, 254, 272, 274, 282, 284, 307, 310, 333, 361, 367, 392, 396, 407, 422, 452, 466, 477, 491, 496, 498, 534, 549, 552, 580, 601, 614, 624, 654, 669, 720, 814, 819], "highest_longitudinal_frequency_at_gamma_cm-1": 831, "frequencies_at_zone_boundary_cm-1": {"q = (1/2, 1/2, 0)": [35, 52, 58, 65, 75, 80, 86, 89, 100, 108, 126, 142, 144, 158, 172, 190, 204, 215, 224, 226, 236, 241, 252, 266, 286, 289, 298, 305, 311, 338, 346, 368, 380, 402, 415, 427, 464, 480, 487, 499, 516, 528, 531, 543, 551, 570, 603, 627, 662, 686, 697, 717, 814, 819], "q = (0, 0, 1/2)": [37, 37, 40, 40, 67, 67, 100, 100, 106, 106, 129, 129, 154, 154, 184, 184, 205, 205, 228, 228, 249, 249, 259, 259, 283, 283, 300, 300, 328, 328, 364, 364, 392, 392, 410, 410, 466, 466, 492, 492, 502, 502, 549, 549, 586, 586, 617, 617, 651, 651, 721, 721, 820, 820], "q = (1, 0, 0) ≡ (0, 1, 0)": [37, 54, 56, 67, 75, 77, 85, 92, 104, 107, 123, 143, 144, 154, 182, 200, 204, 212, 212, 223, 244, 247, 254, 265, 278, 285, 301, 323, 338, 338, 355, 370, 386, 403, 413, 430, 466, 469, 487, 493, 514, 516, 525, 537, 570, 575, 597, 607, 641, 653, 730, 738, 814, 816], "q = (1/2, 1/2, 1/2)": [52, 55, 64, 68, 70, 76, 84, 87, 105, 109, 134, 138, 150, 155, 169, 184, 201, 219, 229, 232, 236, 246, 260, 265, 286, 288, 292, 308, 311, 336, 358, 363, 377, 402, 412, 424, 465, 478, 491, 496, 513, 525, 525, 543, 550, 591, 599, 617, 664, 685, 698, 717, 813, 819], "q = (1, 0, 1/2) ≡ (0, 1, 1/2)": [58, 58, 61, 61, 76, 76, 84, 84, 108, 108, 133, 133, 150, 150, 186, 186, 215, 215, 222, 222, 251, 251, 258, 258, 278, 278, 316, 316, 337, 337, 364, 364, 399, 399, 411, 411, 470, 470, 490, 490, 516, 516, 528, 528, 574, 574, 599, 599, 649, 649, 734, 734, 815, 815]}, "dispersion_cm-1": {"(ζ, 0, 0)": {"ζ = 0": [0, 0, 0, 52, 58, 90, 99, 101, 107, 108, 125, 130, 133, 153, 176, 185, 202, 204, 216, 229, 236, 254, 261, 272, 275, 282, 306, 307, 310, 342, 367, 389, 392, 403, 407, 425, 452, 466, 491, 496, 498, 534, 548, 549, 576, 580, 614, 624, 651, 654, 711, 720, 819, 823], "ζ = 1/2*": [46, 56, 61, 71, 76, 76, 100, 101, 104, 107, 128, 133, 133, 156, 179, 186, 213, 217, 229, 233, 243, 254, 257, 268, 280, 282, 299, 309, 319, 323, 340, 377, 387, 399, 409, 420, 472, 476, 498, 504, 512, 518, 534, 539, 551, 565, 612, 622, 666, 682, 697, 710, 816, 816], "ζ = 1": [37, 54, 56, 67, 75, 77, 85, 92, 104, 107, 123, 143, 144, 154, 182, 200, 204, 212, 212, 223, 244, 247, 254, 265, 278, 285, 301, 323, 338, 338, 355, 370, 386, 403, 413, 430, 466, 469, 487, 493, 514, 516, 525, 537, 570, 575, 597, 607, 641, 653, 730, 738, 814, 816]}, "(0, ζ, 0)": {"ζ = 0": [0, 0, 0, 56, 59, 88, 93, 100, 101, 113, 114, 127, 134, 155, 176, 181, 194, 206, 215, 227, 251, 254, 268, 274, 275, 284, 289, 310, 321, 333, 361, 390, 396, 400, 422, 433, 452, 477, 480, 493, 496, 534, 547, 552, 562, 601, 605, 614, 628, 669, 707, 731, 814, 821], "ζ = 1/2*": [35, 43, 57, 67, 73, 77, 90, 93, 109, 113, 116, 135, 138, 139, 180, 195, 197, 212, 226, 238, 247, 251, 260, 272, 282, 293, 307, 313, 320, 327, 355, 373, 394, 410, 416, 426, 459, 469, 486, 492, 505, 524, 533, 539, 583, 583, 599, 618, 624, 655, 722, 733, 816, 818], "ζ = 1": [37, 54, 56, 67, 75, 77, 85, 92, 104, 107, 123, 143, 144, 154, 182, 200, 204, 212, 212, 223, 244, 247, 254, 265, 278, 285, 301, 323, 338, 338, 355, 370, 386, 403, 413, 430, 466, 469, 487, 493, 514, 516, 525, 537, 570, 575, 597, 607, 641, 653, 730, 738, 814, 816]}, "(0, 0, ζ)": {"ζ = 0": [0, 0, 0, 52, 56, 93, 99, 101, 105, 107, 126, 130, 150, 153, 176, 181, 204, 215, 227, 229, 246, 254, 254, 272, 282, 283, 286, 307, 310, 334, 364, 367, 392, 400, 407, 422, 466, 468, 491, 492, 498, 506, 548, 549, 580, 598, 602, 624, 648, 654, 717, 720, 819, 822], "ζ = 1/4*": [20, 21, 35, 49, 51, 90, 95, 102, 106, 107, 128, 130, 151, 154, 179, 183, 203, 211, 227, 228, 247, 253, 256, 266, 282, 285, 289, 306, 318, 333, 363, 367, 390, 398, 407, 417, 466, 467, 491, 492, 500, 505, 549, 549, 581, 593, 608, 622, 649, 653, 719, 721, 819, 821], "ζ = 1/2": [37, 37, 40, 40, 67, 67, 100, 100, 106, 106, 129, 129, 154, 154, 184, 184, 205, 205, 228, 228, 249, 249, 259, 259, 283, 283, 300, 300, 328, 328, 364, 364, 392, 392, 410, 410, 466, 466, 492, 492, 502, 502, 549, 549, 586, 586, 617, 617, 651, 651, 721, 721, 820, 820]}}, "density_of_states": {"bin_width_cm-1": 50, "percent_of_modes": [3, 12, 11, 5, 10, 10, 7, 6, 5, 7, 8, 4, 4, 3, 3, 0, 4]}, "mean_frequency_cm-1": 343, "mean_frequency_by_element_cm-1": {"Bi": 90, "Mn": 274, "W": 178, "O": 425}, "debye_temperature_of_the_mean_frequency_K": 659, "widest_gap_cm-1": 73, "branch_groups": [{"branches": 36, "range_cm-1": [0, 433], "kinetic_energy_percent": {"O": 54, "Bi": 17, "W": 15, "Mn": 14}}, {"branches": 16, "range_cm-1": [452, 738], "kinetic_energy_percent": {"O": 90}}, {"branches": 2, "range_cm-1": [811, 831], "kinetic_energy_percent": {"O": 98}}], "zero_point_energy_meV_per_atom": 63.9, "vibrational_free_energy_meV_per_atom": {"50 K": 63, "100 K": 61, "200 K": 50, "298 K": 31, "600 K": -63, "1000 K": -243}, "vibrational_entropy_J_per_K_mol_atoms": {"50 K": 2.3, "100 K": 6.6, "200 K": 14.9, "298 K": 21.9, "600 K": 37.0, "1000 K": 49.1}, "isochoric_heat_capacity_J_per_K_mol_atoms": {"50 K": 4.0, "100 K": 8.7, "200 K": 15.6, "298 K": 19.3, "600 K": 23.2, "1000 K": 24.3}, "isochoric_specific_heat_at_298_K_J_per_g_K": 0.319, "mean_on_site_force_constant_N_per_m": {"Bi": 149, "Mn": 314, "W": 591, "O": 205}, "rms_displacement_along_one_axis_at_298_K_Å": {"Bi": 0.088, "Mn": 0.076, "W": 0.07, "O": 0.091}, "rms_displacement_along_one_axis_at_0_K_Å": {"Bi": 0.033, "Mn": 0.04, "W": 0.029, "O": 0.058}, "rms_displacement_by_axis_at_298_K_Å": {"Bi": {"a": 0.094, "b": 0.088, "c": 0.082}, "Mn": {"a": 0.066, "b": 0.07, "c": 0.089}, "W": {"a": 0.063, "b": 0.067, "c": 0.079}, "O": {"a": 0.088, "b": 0.089, "c": 0.097}}}, "structure": {"cell": {"a": 5.125, "b": 9.182, "c": 9.994, "beta": 91.13}, "sites": [["Bi", "4a", 0, 0.0062, 0], ["Mn", "4a", 0.0066, 0.3346, 0.2725], ["W", "4a", 0.0079, 0.336, 0.7559], ["O", "4a", 0.1242, 0.4787, 0.6452], ["O", "4a", 0.1843, 0.186, 0.6688], ["O", "4a", 0.1847, 0.1939, 0.1653], ["O", "4a", 0.2948, 0.3322, 0.883], ["O", "4a", 0.3233, 0.3172, 0.3754], ["O", "4a", 0.363, 0.0024, 0.3646]], "relaxed_in": "r²SCAN+U (U = 1.7 eV on Mn and 3 eV on W)", "starting_structure": "a calculated one from the Alexandria database"}, "ground_state": {"method": "r²SCAN+U", "program": "dft", "energy_above_hull_meV_per_atom": 47, "magnetic_order": "ferromagnetic", "kind_of_order_is_decided_in_this_method": false}, "notes_on_the_results": {"notes": ["For the interpolation, each force constant, apart from the dipoles' part, which is summed by Ewald's method, is shared among its pair's periodic images, with weights that fall as the seventh power of their distance, and the shares are then adjusted to meet Born and Huang's conditions of rotational invariance and zero stress. That leaves the modes at the superlattice's own wavevectors as they were calculated.", "The zone's boundary is listed only where a wave doubles the cell. The softest mode there has 64% of its kinetic energy on Bi and 26% on W. Bi moves furthest.", "The forces are those of its calculated ferromagnetic order at 0 K.", "Its d or f orbitals are ordered, and how its modes split depends on which of their states the search found.", "The dispersion's lines are in the reciprocal axes of the conventional cell, and run from Γ up to the wave that doubles the primitive cell. A point with * is interpolated, which is least sure for the lowest branches, and can make a real mode imaginary, or an imaginary one real. At ζ = 0 the longitudinal modes have their shift for that direction.", "The remaining notes are on the crystal's structure and ground state.", "The crystal's relaxation began in space group P-31c with 18 atoms in the primitive cell, and didn't keep that symmetry.", "The magnetic order is undecided, since the lowest states are too close to rank with confidence.", "The gap depends on the order: in r²SCAN+U and on the same k-points, another state, with opposed spins and no net moment, has a gap that is 0.14 eV wider."]}, "run_times": {"this_property": ["r²SCAN+U single point, 244 runs (spin-polarised): from 20 s (18 atoms, 128 k-points) to 1.8 min (36 atoms, 64 k-points) on 16 vCPUs (AMD EPYC), summing to 4.6 h.", "PBEsol+U single point, 4 runs (18 atoms, spin-polarised): from 11 s (24 k-points, light settings) to 30 s (48 k-points) on 4 vCPUs (AMD EPYC), summing to 71 s.", "PBEsol+U single point (18 atoms, 160 k-points, spin-polarised): 19 s on 16 vCPUs (AMD EPYC).", "PBEsol+U search for the lowest filling of the orbitals, 2 runs (18 atoms, 12 k-points, spin-polarised, light settings): 13 s each on 4 vCPUs (AMD EPYC).", "PBEsol+U relaxation (18 atoms, 48 k-points, spin-polarised, 9 steps): 30 s on 16 vCPUs (AMD EPYC).", "PBEsol+U single point with band energies, 3 runs (18 atoms, 160 k-points, spin-polarised): from 20 s (bands at 25 k-points) to 33 s (bands at 79 k-points) on 16 vCPUs (AMD EPYC), summing to 76 s.", "PBEsol+U DFPT permittivity and Born charges with their ground state (18 atoms, 96 k-points, further k-points of its own for the field's response, spin-polarised): 91 s on 16 vCPUs (AMD EPYC).", "phonopy, phonon spectrum and thermal properties from given force constants (18 atoms): 9 s on 4 vCPUs (AMD EPYC).", "phonopy, phonon spectrum and thermal properties from given force constants (18 atoms): 48 s on 1 vCPU (Intel Xeon).", "phonopy, phonon density of states from given force constants (18 atoms): 18 s on 1 vCPU (Intel Xeon).", "phonopy, phonon dispersion from given force constants (18 atoms): 1 s on 1 vCPU (Intel Xeon).", "Together these used 74 vCPU-hours."]}}